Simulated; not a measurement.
{"series": "MoHCp2* → MoH(Cp)* + (Cp)* (Cp is cyclopentadienyl, C5H5), on the clean faces of conductors", "what_changes": "the face", "about": "These values are gathered from the members' own records, and the series may have further members that aren't given here. A pair of members is compared in the methods that have both. The methods disagree on it if two put it in opposite orders, each by more than any stated margin, and it's otherwise too close to tell if one is within that margin. Signs are counted likewise. A percentage is null where the mean size is within the margin. Agreement between methods doesn't show that they're right.", "quantities": [{"quantity": "the reaction's energy, in eV", "methods_and_checks": ["Plane-wave PAW DFT. rev-vdW-DF2 made the structures and vibrations, from starts that learned potentials proposed, and r²SCAN+rVV10, optB88-vdW and RPBE are single points on those structures. optB88-vdW is close kin to rev-vdW-DF2, so their agreement shows little, and RPBE has no dispersion, so it binds large fragments too weakly. A star marks what is adsorbed. Each fragment is alone in its cell on a clean face, where a film that grows is crowded and rough. Energies are electronic, with no zero-point energy unless they say so. Against 9 binding energies of H, O and small molecules on Ru, Rh and Ir, derived from measurements, the mean absolute error was 0.33 eV (29% of the mean size) in rev-vdW-DF2, 0.49 (43%) in r²SCAN+rVV10, 0.33 (29%) in optB88-vdW and 0.29 (25%) in RPBE. In rev-vdW-DF2, all of them were too strong. RPBE's error is mostly that of NH₃ and two alkanes, which it binds too weakly or not at all. In rev-vdW-DF2, 7 differences between them of over 0.2 eV (0.61 on average) were 25% off, and 100% had the right sign. So rev-vdW-DF2 missed our pass mark (0.2 eV and 25%, with differences under 50% off and 85% right in sign). Trends between faces are barely tested. No measured case had a halogen, a precursor or a large ligand, or was on Mo or a compound. In all 26 whole reactions that were checked against tabulated enthalpies (of metal halides, carbonyls and RuO₄), all four methods put the way from the gaseous precursor to the film too far uphill, by a mean 1.6 to 1.9 eV a molecule (47% to 57% of the mean size). Their spread doesn't show this error, and how it's shared among the steps is unknown."], "members": [{"member": "Mo(110)", "note": "MoHCp2* has a ring that lies on the slab, and holds its Mo by only one carbon, so it's well on the way to splitting. MoH(Cp)* has a ring that lies on the slab, and holds its Mo by only one carbon, so it's well on the way to splitting.", "rev-vdW-DF2": -0.28, "r²SCAN+rVV10": -0.3, "optB88-vdW": -0.24, "RPBE": -0.02}, {"member": "Mo(111)", "note": "MoHCp2* has a ring that lies on the slab, and holds its Mo by only one carbon, so it's well on the way to splitting.", "rev-vdW-DF2": -0.66, "r²SCAN+rVV10": -0.64, "optB88-vdW": -0.66, "RPBE": -1.05}, {"member": "Mo(321)", "note": "MoHCp2* has a ring that lies on the slab, and holds its Mo by only one carbon, so it's well on the way to splitting.", "rev-vdW-DF2": -0.72, "r²SCAN+rVV10": -0.79, "optB88-vdW": -0.72, "RPBE": -0.89}, {"member": "Mo₃Si(110)", "rev-vdW-DF2": -1.16, "r²SCAN+rVV10": -1.13, "optB88-vdW": -1.14, "RPBE": -1.24}, {"member": "Mo₅Si₃(110)", "rev-vdW-DF2": -0.97, "r²SCAN+rVV10": -0.98, "optB88-vdW": -0.98, "RPBE": -1.0}, {"member": "hexagonal MoSi₂(10-11)", "note": "MoHCp2* moves an atom of the slab by 0.9 Å, so it doesn't simply lie on the face as that was cut.", "rev-vdW-DF2": -0.69, "r²SCAN+rVV10": -0.64, "optB88-vdW": -0.76, "RPBE": -1.3}, {"member": "tetragonal MoSi₂(110)", "rev-vdW-DF2": -0.74, "r²SCAN+rVV10": -0.86, "optB88-vdW": -0.63, "RPBE": -0.6}, {"member": "tetragonal MoSi₂(112)", "note": "(Cp)* moves an atom of the slab by 1.29 Å, so it doesn't simply lie on the face as that was cut.", "rev-vdW-DF2": -1.44, "r²SCAN+rVV10": -1.53, "optB88-vdW": -1.36, "RPBE": -1.64}, {"member": "β-Mo₂N(001)", "note": "MoHCp2* has a ring that lies on the slab, and holds its Mo by only one carbon, so it's well on the way to splitting.", "rev-vdW-DF2": -0.48, "r²SCAN+rVV10": -0.46, "optB88-vdW": -0.45, "RPBE": -0.58}], "agreement": {"margin": 0.05, "all methods but RPBE": {"on_each_member's_sign": {"agree": 9, "disagree": 0}, "on_each_pair's_order": {"agree": 31, "disagree": 2, "too_close_to_tell": 3}}, "all methods": {"on_each_member's_sign": {"agree": 8, "disagree": 0, "too_close_to_tell": 1}, "on_each_pair's_order": {"agree": 26, "disagree": 7, "too_close_to_tell": 3}}, "r²SCAN+rVV10 against rev-vdW-DF2": {"on_each_member's_sign": {"agree": 9, "disagree": 0}, "on_each_pair's_order": {"agree": 32, "disagree": 0, "too_close_to_tell": 4}, "mean_difference": -0.0211, "mean_absolute_difference_as_percent_of_the_mean_size": 6.0, "mean_absolute_difference_in_changes_between_members_as_percent_of_their_mean_size": 17.1}, "optB88-vdW against rev-vdW-DF2": {"on_each_member's_sign": {"agree": 9, "disagree": 0}, "on_each_pair's_order": {"agree": 31, "disagree": 0, "too_close_to_tell": 5}, "mean_difference": 0.0222, "mean_absolute_difference_as_percent_of_the_mean_size": 5.0, "mean_absolute_difference_in_changes_between_members_as_percent_of_their_mean_size": 15.0}, "RPBE against rev-vdW-DF2": {"on_each_member's_sign": {"agree": 8, "disagree": 0, "too_close_to_tell": 1}, "on_each_pair's_order": {"agree": 26, "disagree": 4, "too_close_to_tell": 6}, "mean_difference": -0.131, "mean_absolute_difference_as_percent_of_the_mean_size": 27.7, "mean_absolute_difference_in_changes_between_members_as_percent_of_their_mean_size": 74.8}}}, {"quantity": "the barrier, as the rise from the reactants to the highest of them, the top and the products, in eV", "methods_and_checks": ["Plane-wave PAW DFT. rev-vdW-DF2 made the structures and vibrations, from starts that learned potentials proposed, and r²SCAN+rVV10, optB88-vdW and RPBE are single points on those structures. optB88-vdW is close kin to rev-vdW-DF2, so their agreement shows little, and RPBE has no dispersion, so it binds large fragments too weakly. A star marks what is adsorbed. Each fragment is alone in its cell on a clean face, where a film that grows is crowded and rough. Energies are electronic, with no zero-point energy unless they say so. Against 15 barriers of small molecules on Ru, Rh, Ir and NiAl, derived from measurements (three are those of functionals that match molecular beams, one of them RPBE), the mean absolute error was 0.41 eV (46% of the mean size) in rev-vdW-DF2, 0.50 (55%) in r²SCAN+rVV10, 0.35 (39%) in optB88-vdW and 0.16 (18%) in RPBE. On average rev-vdW-DF2 put the 7 from the gas 0.56 eV (77%) too low, the 5 splittings on the surface 0.29 eV (31%) too low and the 3 recombinations 0.28 eV (22%) too high. In rev-vdW-DF2, 29 differences between them of over 0.2 eV (0.87 on average) were 58% off, and 86% had the right sign. So rev-vdW-DF2 missed our pass mark (0.2 eV and 25%, with differences under 50% off and 85% right in sign). RPBE met it. Trends between faces are barely tested. No measured case had a halogen, a precursor or a large ligand, or was on Mo or a silicide. In all 26 whole reactions that were checked against tabulated enthalpies (of metal halides, carbonyls and RuO₄), all four methods put the way from the gaseous precursor to the film too far uphill, by a mean 1.6 to 1.9 eV a molecule (47% to 57% of the mean size). Their spread doesn't show this error, and how it's shared among the steps is unknown."], "members": [{"member": "Mo(110)", "note": "MoHCp2* has a ring that lies on the slab, and holds its Mo by only one carbon, so it's well on the way to splitting. MoH(Cp)* has a ring that lies on the slab, and holds its Mo by only one carbon, so it's well on the way to splitting. On a rigid slab the saddle has no imaginary mode, so its lowest one is left out of the rates.", "rev-vdW-DF2": 0.3, "r²SCAN+rVV10": 0.28, "optB88-vdW": 0.24, "RPBE": 0.16}, {"member": "Mo(111)", "note": "MoHCp2* has a ring that lies on the slab, and holds its Mo by only one carbon, so it's well on the way to splitting.", "rev-vdW-DF2": 0.34, "r²SCAN+rVV10": 0.35, "optB88-vdW": 0.38, "RPBE": 0.42}, {"member": "Mo(321)", "note": "MoHCp2* has a ring that lies on the slab, and holds its Mo by only one carbon, so it's well on the way to splitting.", "rev-vdW-DF2": 0.21, "r²SCAN+rVV10": 0.22, "optB88-vdW": 0.19, "RPBE": 0.16}, {"member": "Mo₃Si(110)", "rev-vdW-DF2": 0.11, "r²SCAN+rVV10": 0.2, "optB88-vdW": 0.23, "RPBE": 0.39}, {"member": "Mo₅Si₃(110)", "rev-vdW-DF2": 0.49, "r²SCAN+rVV10": 0.54, "optB88-vdW": 0.44, "RPBE": 0.55}, {"member": "hexagonal MoSi₂(10-11)", "note": "In DFT a rough band between a minimum of the reactants and one of the products showed no saddle above both, so the top is the highest minimum on it. MoHCp2* moves an atom of the slab by 0.9 Å, so it doesn't simply lie on the face as that was cut. The top has an imaginary mode, of 82i cm⁻¹, so a lower structure may lie near. The top moves an atom of the slab by 0.88 Å, so it doesn't simply lie on the face as that was cut.", "rev-vdW-DF2": 0.19, "r²SCAN+rVV10": 0.18, "optB88-vdW": 0.11, "RPBE": 0.08}, {"member": "tetragonal MoSi₂(110)", "rev-vdW-DF2": 0.48, "r²SCAN+rVV10": 0.5, "optB88-vdW": 0.46, "RPBE": 0.46}, {"member": "tetragonal MoSi₂(112)", "note": "(Cp)* moves an atom of the slab by 1.29 Å, so it doesn't simply lie on the face as that was cut.", "rev-vdW-DF2": 0.94, "r²SCAN+rVV10": 1.08, "optB88-vdW": 1.03, "RPBE": 1.03}, {"member": "β-Mo₂N(001)", "note": "On the lowest proposed path DFT found no saddle, and its start relaxed straight to the products. MoHCp2* has a ring that lies on the slab, and holds its Mo by only one carbon, so it's well on the way to splitting.", "rev-vdW-DF2": 0.0, "r²SCAN+rVV10": 0.0, "optB88-vdW": 0.0, "RPBE": 0.0}], "agreement": {"margin": 0.05, "all methods but RPBE": {"on_each_member's_sign": {"agree": 8, "disagree": 0, "too_close_to_tell": 1}, "on_each_pair's_order": {"agree": 29, "disagree": 1, "too_close_to_tell": 6}}, "all methods": {"on_each_member's_sign": {"agree": 8, "disagree": 0, "too_close_to_tell": 1}, "on_each_pair's_order": {"agree": 27, "disagree": 3, "too_close_to_tell": 6}}, "r²SCAN+rVV10 against rev-vdW-DF2": {"on_each_member's_sign": {"agree": 8, "disagree": 0, "too_close_to_tell": 1}, "on_each_pair's_order": {"agree": 31, "disagree": 0, "too_close_to_tell": 5}, "mean_difference": 0.0322, "mean_absolute_difference_as_percent_of_the_mean_size": 11.4, "mean_absolute_difference_in_changes_between_members_as_percent_of_their_mean_size": 18.7}, "optB88-vdW against rev-vdW-DF2": {"on_each_member's_sign": {"agree": 8, "disagree": 0, "too_close_to_tell": 1}, "on_each_pair's_order": {"agree": 29, "disagree": 1, "too_close_to_tell": 6}, "mean_difference": 0.00222, "mean_absolute_difference_as_percent_of_the_mean_size": 15.7, "mean_absolute_difference_in_changes_between_members_as_percent_of_their_mean_size": 25.8}, "RPBE against rev-vdW-DF2": {"on_each_member's_sign": {"agree": 8, "disagree": 0, "too_close_to_tell": 1}, "on_each_pair's_order": {"agree": 27, "disagree": 3, "too_close_to_tell": 6}, "mean_difference": 0.0211, "mean_absolute_difference_as_percent_of_the_mean_size": 27.1, "mean_absolute_difference_in_changes_between_members_as_percent_of_their_mean_size": 46.7}}}]}